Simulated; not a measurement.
{"formula": "KLi6TaO6", "space_group": "R-3m", "property": "Bader charges", "method": {"name": "r²SCAN, with Bader's analysis of the density", "program": "our DFT code", "known_error": "In our tests on over 100 crystals, our DFT code's and VASP's mean charges of an element differed by 0.01 e in the median, and by about 0.3 e at most, in perchlorates, where our DFT code's match a calculation with all the electrons."}, "notes": ["A Bader charge is not an oxidation state: in a salt it's usually smaller, and in an alloy it also counts how the atoms share the space.", "Our own script averages the atoms' charges, and gives any maximum of the density on a bond between two like atoms of a non-metal or metalloid to those atoms.", "The values leave out spin–orbit coupling.", "The remaining notes are on the crystal's structure and ground state.", "In a wide-gap oxide of Ti, V, Nb, Ta, Mo or W, the gap in r²SCAN is typically 0 to 15% below the measured edge of absorption, by our tests."], "structure": {"cell": {"a": 8.191, "c": 7.188}, "sites": [["K", "3a", 0, 0, 0], ["Li", "18g", 0.3441, 0, 0.5], ["Ta", "3b", 0, 0, 0.5], ["O", "18h", 0.1187, 0.8813, 0.6531]], "relaxed_in": "r²SCAN", "starting_structure": "a calculated one from the Materials Project"}, "values": {"mean_charges_e": {"K": 0.8, "Li": 0.88, "Ta": 3.0, "O": -1.51}, "mean_basin_volumes_Å3": {"K": 17.6, "Li": 2.9, "Ta": 9.1, "O": 15.9}}, "ground_state": {"method": "r²SCAN", "program": "our DFT code", "energy_above_hull_meV_per_atom": 0, "magnetic_order": "none"}, "run_times": {"this_property": ["Our DFT code, r²SCAN single point with Bader charges (14 atoms, 7×7×7 k-mesh): 11 s on 4 vCPUs (AMD EPYC)."]}}